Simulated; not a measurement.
{"formula": "CdZnS2", "space_group": "Pmc2_1", "property": "point defect", "of": {"defect": "Li on Cd's site"}, "method": {"name": "HSE06 supercell at one k-point, with the atoms held where r²SCAN left them after a search in PBEsol, and corrected for its size", "program": "VASP 6.6.1, with our DFT code for the band gap and the permittivities, and pydefect 0.10.1 for the correction", "known_error": "Only two deep acceptors' levels were checked, which were 0.06 and 0.13 eV deeper than measured; it binds localised holes less deeply than our study in r²SCAN, by up to 2 eV in the widest gaps."}, "notes": ["Charges from +1 to −1 were calculated, in a supercell of 48 atoms whose images lie 9.5 Å apart. There, at one mean-value k-point, away from Γ, VASP relaxed ten defect structures with PBEsol, and then, with r²SCAN, the best at each charge that the defect held. A relaxation stops, often at its first step in the second functional, once it is predicted to gain under 4 meV more in the first or 8 meV in the second, and that gain is counted. One that runs out of steps may have up to 50 meV left. The size correction (after Kumagai and Oba) uses a static permittivity of 8.6 to 9.1 by axis.", "This Li has no valence electron left to give once the defect's charge is −1, so at +1 the further holes are on the host's atoms. Only the nearest neighbours are listed, so longer bonds may be left out.", "The remaining notes are on the crystal's structure and ground state.", "The gap in r²SCAN is typically 20 to 30% too narrow, by our tests."], "caution": "Some of these results are doubtful; see the notes after them.", "values": {"host_band_gap_eV": 2.62, "stable_charges": [1, -1], "further_charges_may_be_stable": true, "transition_levels": [{"charges": "+1/-1", "above_valence_band_eV": 0.29, "below_conduction_band_eV": 2.32}]}, "structure": {"cell": {"a": 3.951, "b": 6.937, "c": 6.516}, "sites": [["Cd", "2a", 0, 0.1718, 0], ["Zn", "2b", 0.5, 0.338, 0.4961], ["S", "2a", 0, 0.1803, 0.3903], ["S", "2b", 0.5, 0.3533, 0.8548]], "relaxed_in": "r²SCAN", "starting_structure": "a calculated one from the Alexandria database"}, "ground_state": {"method": "r²SCAN", "program": "our DFT code", "energy_above_hull_meV_per_atom": 13, "magnetic_order": "none"}, "notes_on_the_results": {"notes": ["VASP then ran HSE06 on three of the defect's structures and on the perfect cell, with the atoms held. Those are the states that were stable in r²SCAN or might become so, and the hybrid hasn't tested any other charge. The valence-band top is the perfect cell's highest level, moved by r²SCAN's step from its k-point to the true top, and the gap of 2.6 eV is HSE06's by our DFT code.", "As the Fermi level rises through the gap, the defect's charge goes from +1 to −1. (+1/−1) lies 0.29 eV above the valence-band top and 2.32 eV below the conduction-band bottom. It takes more than one electron at once (negative U), and there the charge 0 lies 0.18 eV higher by a hydrogen-like estimate.", "Counting from the valence-band top, the study from r²SCAN's energies, in the same gap, has (+1/0) at 0.07 eV; (0/−1) at 0.25 eV. That study's energy at a charge of 0 isn't plain r²SCAN's, whose self-interaction tends to spread a carrier. The trapped hole's energy is taken from its orbital, as calculated in the same structure without that carrier.", "At a charge of −1, it has 4 S at 2.45 Å, where Cd had 4 S at 2.54 Å. At a charge of +1, it has 4 S at 2.32 to 2.43 Å, where Cd had 4 S at 2.54 Å, and lies 0.4 Å off the site, and 2 S atoms have moved 0.9 Å off their sites, and two S have formed a bond of 2.13 Å.", "A charge of 0 came out stable in r²SCAN, and here its energy is only an estimate, so the level that skips it may be false.", "HSE06 often makes so wide a gap too narrow, by a few tenths of an eV or, in the widest, by over 2 eV, so levels may lie further from one edge or both than is given, and one just inside the true gap may be missed.", "Another form of this crystal is 5 meV per atom lower, so this one may be unstable to a distortion that this supercell can't hold."]}, "run_times": {"this_property": ["Our DFT code, r²SCAN single point (8 atoms, 54 k-points): 10 s on 4 vCPUs (AMD EPYC).", "Our DFT code, HSE06 single point (8 atoms, 54 k-points): 39 s on 16 vCPUs (AMD EPYC).", "Our DFT code, r²SCAN single point with band energies (8 atoms, 108 k-points, bands at 4 k-points): 12 s on 4 vCPUs (AMD EPYC).", "Our DFT code, r²SCAN DFPT Γ-point phonons, permittivity and Born charges with their ground state (8 atoms, 90 k-points, further k-points of its own for the field's response): 36 s on 16 vCPUs (AMD EPYC).", "pydefect, finite-size charge corrections, 17 runs: 2 to 3 s each on 4 vCPUs (Intel Xeon), summing to 37 s.", "Its runs, timed or not, include those on the perfect crystal, and the semilocal search for the defect's structures."]}}